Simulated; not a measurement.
{"formula": "ZnS", "space_group": "P6_3mc", "property": "barrier to an ion's migration", "of": {"ion": "Zn", "charge": 2, "mechanism": "interstitial", "path": "the easiest"}, "method": {"name": "r²SCAN in a supercell, on paths from nudged elastic bands in the learned potential PET-MAD", "program": "The DFT code, with UPET 0.3.1 and ASE 3.30 for the paths", "known_error": "For insulators' own interstitials we have compared only four barriers with measurements, and plain r²SCAN was 0.2 to 0.4 eV too low for F in three fluorites, and 0.06 for Ag in AgBr."}, "notes": ["The barrier is the least energy, above the lowest form of one isolated interstitial, at which the hops that were found join into an endless path. The energy to make the interstitial, its binding to other defects, and zero-point motion are left out.", "The supercell has 108 atoms and repeats every 11.4 Å, with the crystal's lattice held. The interstitial is made by adding Zn²⁺, against a uniform background charge, so no polaron goes with it.", "The potential's own figures, the hops' lengths, the neighbours at the saddle and the size corrections come from structures that the learned potential PET-MAD relaxed and DFT didn't. The potential was trained on r²SCAN, and has no notion of charge.", "Each energy has its own size correction, for the strain between the defect and its periodic copies, which the potential finds in a cell of 324 atoms.", "The search follows a limited number of forms and hops, and can miss a lower path.", "Fixed settings of the search for hops, unless a run says otherwise: BFGS relaxes the defect's forms to 0.015 eV/Å or for 150 steps, whichever comes first. Each hop is first relaxed halfway along, in up to 5 of the roomiest ways past the atoms in between. Only hops that may bear on a barrier, and a few more, get a band, by one of those ways. Another way gets one only if its middle lies below that band's top, so a lower way can be missed. A band starts with 5 to 9 images between its ends, and has springs of 1 eV/Å² and the improved tangent. FIRE moves it to 0.3 eV/Å or for 25 steps, and then, with its top image climbing and looser limits for the others, to 0.04 eV/Å or for 80 steps. A band that passes a resting place is split there. A top image that hasn't settled is then moved on its own, by BFGS. A hop is given up if its ends relax to other places, if over 0.12 eV/Å is left on its top image, or if an atom jumps over 2.2 Å between images. In a larger cell BFGS relaxes each form and saddle to 0.01 eV/Å or for 110 steps, with a saddle kept from moving along its band. Any band still running 120 minutes into the search is stopped, and so is any relaxation at 180 minutes.", "Fixed settings of DFT's correction of a hop: it takes up to 10 quasi-Newton steps, which start from the potential's force constants and move no atom over 0.2 Å. They end once the next is predicted to change the energy by under 0.02 eV, or 0.06 after the last that is allowed, and that change is added. A saddle whose first forces reach 0.15 eV/Å (rms) is also tested by a step off it, if any step is left.", "The remaining notes are on the crystal's structure and ground state.", "The gap in r²SCAN is typically 20 to 30% too narrow, by our tests."], "values": {"barrier_eV": 0.6, "path_crosses_the_crystal": "in the ab plane", "hops_calculated_in_DFT": [{"between": "form C and form D", "length_Å": 2.19, "direction": "along ⟨1 −1 0⟩", "saddle_above_the_lowest_form_eV": 0.6}, {"between": "form B and form D", "atoms_move_by_Å": [2.68, 1.82], "saddle_above_the_lowest_form_eV": 0.65}], "energy_above_the_lowest_form_eV": {"form B": 0.0, "form A": 0.01, "form D": 0.56}, "neighbours_of_the_moving_ion": {"at_the_limiting_saddle": "3 S at 2.25 Å and 3 Zn at 2.47 to 2.60 Å", "nearest_other_atom_there": "S at 3.18 Å", "nearest_S_there_had_they_not_moved": "2.17 to 2.23 Å"}, "size_correction_in_the_barrier_eV": 0.02, "by_the_learned_potential_alone": {"barrier_eV": 0.65, "energies_along_the_limiting_hop_without_size_correction_eV": [0.31, 0.41, 0.57, 0.62, 0.63, 0.58, 0.51], "limiting_hop_bows_by_Å": 0.0}}, "structure": {"cell": {"a": 3.81, "c": 18.689}, "sites": [["Zn", "2a", 0, 0, 0], ["Zn", "2b", "1/3", "2/3", 0.1668], ["Zn", "2b", "1/3", "2/3", 0.8332], ["S", "2a", 0, 0, 0.1251], ["S", "2b", "1/3", "2/3", 0.2916], ["S", "2b", "1/3", "2/3", 0.9581]], "relaxed_in": "r²SCAN", "starting_structure": "a calculated one from the Materials Project"}, "ground_state": {"method": "r²SCAN", "program": "dft", "energy_above_hull_meV_per_atom": 0, "magnetic_order": "none"}, "notes_on_the_results": {"notes": ["As the potential relaxes it, without DFT, the interstitial can rest in several forms. Form A is at (0.33, 0.67, 0.42), with 4 S at 2.33 Å and 6 Zn at 2.87 Å. Form B, which is as low, is at (0.00, 0.00, 0.25), with 4 S at 2.33 Å and 6 Zn at 2.87 Å. Form C, which is 0.41 eV higher, is at (0.67, 0.33, 0.07), with 3 S at 2.42 Å and 6 Zn at 2.69 to 3.00 Å. Form D, which is 0.54 eV higher, is at (0.33, 0.67, 0.07), with 4 S at 2.22 to 2.39 Å and 3 Zn at 2.36 to 2.75 Å.", "For the lowest interstitial, the limiting saddle, the other forms and the other saddle, DFT's energy is that of a structure which the potential relaxed and DFT didn't, since DFT's forces on it were already small.", "On the potential's interstitial and saddle, r²SCAN found forces of 0.05 eV/Å (rms), for which the change from relaxing, under 0.02 eV, was only estimated.", "Of 40 candidate hops, the potential has a finished band for 30. With no correction for the cell's size, it has the limiting hop's top at 0.63 eV. The lowest hops that this calculation left to the potential are one from form A to form A, of 3.81 Å along a, with its top at 0.74 eV; one from form A to form C, of 2.87 Å along c, at 0.75 eV; one from form B to form B, of 3.81 Å along a, at 0.75 eV. Those with no finished band include one from form C to form D, in which 2 atoms move, by 4.22 and 2.85 Å, whose roughly relaxed middle lies at 0.88 eV.", "Joining hops into one network in all three directions takes 0.76 eV, by a calculation that rests partly on structures which only the potential relaxed.", "In the supercell the potential has 0.63 eV for the saddle that limits its own easiest path, and on the same structures, with no atom moved, a second potential, PET-OMat, has 0.53 eV."]}, "run_times": {"this_property": ["The learned potential PET-MAD, relaxations and nudged elastic bands for an interstitial's hops, then single points of the smaller cell in PET-OMat (109 atoms, at least 30 paths, minima and saddles relaxed again with 325 atoms): 1.7 h on 16 vCPUs (Intel Xeon).", "The learned potential PET-MAD, finite-difference Hessian to precondition DFT's steps, 5 runs (109 atoms): 87 s to 1.9 min each on 4 vCPUs (Intel Xeon), summing to 8.4 min.", "r²SCAN single point, 5 runs (109 atoms, 1 k-point, charged cell): 15 to 18 s each on 16 vCPUs (AMD EPYC), summing to 81 s.", "Together these used 28 vCPU-hours."]}}